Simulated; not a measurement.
{"step": "CH3OH* → CH2OH* + H*", "face": "Mo(321)", "about": "Part of a network of reactions for the thermal atomic layer deposition of Mo on itself. The slab was cut from the crystal at rev-vdW-DF2's lattice (a = 3.149 Å), and is 8.2 Å thick, with its lowest 45% of atoms held. It has narrow (110) terraces, between close-packed steps. In rev-vdW-DF2's tests of this slab with Cl, CO and an adatom, a finer k-mesh than the energies' moved an energy of adsorption by up to 0.02 eV (0.9%), a wider cell (where the site was the same) by 0.010 eV (0.5%), and more held layers by 0.007 eV (0.4%), where the percentages are of those energies' mean size.", "method": "Plane-wave PAW DFT in our DFT code. rev-vdW-DF2 made the structures and vibrations, from starts that learned potentials proposed, and r²SCAN+rVV10, optB88-vdW and RPBE are single points on those structures. optB88-vdW is close kin to rev-vdW-DF2, so their agreement shows little, and RPBE has no dispersion, so it binds large fragments too weakly. A star marks what is adsorbed. Each fragment is alone in its cell on a clean face, where a film that grows is crowded and rough. Energies are electronic, with no zero-point energy unless they say so. The slab is Mo66, with its lowest 30 atoms held, in a cell of 1.11 nm² by 25 Å, with a dipole correction. Its k-mesh is 2×2 shifted for structures and 3×3 for energies, which are extrapolated from a Gaussian smearing of 0.2 eV. Each energy had a search for lower electronic states. rev-vdW-DF2's also tested for a magnet, and the other methods have spin only where it found one. Wavenumbers are with the slab held still, so by the reduced mass the stretch of a bond to one of its atoms is too low, by up to about half where that atom is much the lighter. Reactants and products are each at their lowest found, and apart, from runs that aren't among those timed here. Free molecules and solids were relaxed in rev-vdW-DF2 too, in cells and meshes of their own, and each method has one cutoff for them and the slab. Atoms count as bonded within 1.22 times the sum of their covalent radii plus 0.1 Å, and hollows of different stacking aren't told apart.", "search": "The learned potential PET-MAD began 18 scans and 40 guesses with the bonds half made, and refined the lowest, which it also tried at 24 other places. Another learned potential climbed from 32 copies of the lowest tops. DFT tried 3 of the lowest paths, and a lower one may exist. Moves between sites and conformers are taken to be faster than the step. One calculator jumped between all these structures, which is the likely cause of any warning on its trajectory's energy.", "known_errors": ["Against 15 barriers of small molecules on Ru, Rh, Ir and NiAl, derived from measurements (three are those of functionals that match molecular beams, one of them RPBE), the mean absolute error was 0.41 eV (46% of the mean size) in rev-vdW-DF2, 0.50 (55%) in r²SCAN+rVV10, 0.35 (39%) in optB88-vdW and 0.16 (18%) in RPBE. On average rev-vdW-DF2 put the 7 from the gas 0.56 eV (77%) too low, the 5 splittings on the surface 0.29 eV (31%) too low and the 3 recombinations 0.28 eV (22%) too high. In rev-vdW-DF2, 29 differences between them of over 0.2 eV (0.87 on average) were 58% off, and 86% had the right sign. So rev-vdW-DF2 missed our pass mark (0.2 eV and 25%, with differences under 50% off and 85% right in sign). RPBE met it. Trends between faces are barely tested. No measured case had a halogen, a precursor or a large ligand, or was on Mo or a silicide.", "A random 162 steps were searched again on PET-MAD alone, about three times as hard and from another seed. In rev-vdW-DF2 its top was over 0.1 eV lower (about 14% of a typical barrier) in 24, and that much higher in 11. Only 10 of the lower ones were converged saddles that lead to the products, and those were at most 0.5 eV lower.", "As a test of the program alone, VASP made r²SCAN+rVV10 single points on the same structures for 1099 steps of smaller fragments without spin. Its barriers differed from our DFT code's by a mean 0.004 eV (0.6% of their mean size), and by at most 0.03."], "outcome": "The top is a saddle that was converged on DFT's forces, with a negative curvature along its mode. DFT relaxations from its two sides gave the structures before and after it. Those could stop at 0.05 eV/Å, so either may be a shelf and no true minimum.", "top_above_the_reactants_eV": {"rev-vdW-DF2": 0.67, "r²SCAN+rVV10": 0.69, "optB88-vdW": 0.75, "RPBE": 0.83, "range": "0.16 eV, 22% of their mean size (0.08 eV without RPBE)"}, "top_above_the_free_molecule_eV": {"rev-vdW-DF2": -0.37, "r²SCAN+rVV10": -0.5, "optB88-vdW": -0.3, "RPBE": 0.38, "range": "0.88 eV, 227% of their mean size (0.20 eV without RPBE)", "signs": "differ, but only by RPBE's"}, "reaction_energy_eV": {"rev-vdW-DF2": -0.6, "r²SCAN+rVV10": -0.74, "optB88-vdW": -0.57, "RPBE": -0.54, "range": "0.20 eV, 33% of their mean size (0.17 eV without RPBE)", "signs": "agree"}, "rates": {"about": "By transition-state theory, at kT/h over the highest in free energy of the top and the two sides, with no tunnelling, diffusion or count of equivalent paths. Where two fragments meet, a constant is per site, and is to be multiplied by both coverages. The adsorbate's atoms vibrate harmonically on a rigid slab, with imaginary modes and those under 50 cm⁻¹ raised to that, which understates the entropy of what is loosely bound.", "°C": [200, 300, 400], "forward": {"rev-vdW-DF2_zero_point_change_to_the_top_eV": -0.17, "rev-vdW-DF2_prefactor_over_the_top_at_300_°C_per_s": "8.6e+11", "log10_rate_constant_per_s": {"rev-vdW-DF2": [6.7, 7.6, 8.3], "r²SCAN+rVV10": [6.4, 7.4, 8.1], "optB88-vdW": [5.8, 6.9, 7.7], "RPBE": [4.9, 6.1, 7.0], "range": [1.8, 1.5, 1.3], "range_without_RPBE": [0.9, 0.7, 0.6]}}, "backward": {"rev-vdW-DF2_zero_point_change_to_the_top_eV": -0.02, "rev-vdW-DF2_prefactor_over_the_top_at_300_°C_per_s": "2.9e+12", "log10_rate_constant_per_s": {"rev-vdW-DF2": [-0.9, 1.4, 3.1], "r²SCAN+rVV10": [-2.6, 0.0, 1.9], "optB88-vdW": [-1.4, 1.0, 2.7], "RPBE": [-2.0, 0.5, 2.3], "range": [1.7, 1.4, 1.2], "range_without_RPBE": [1.7, 1.4, 1.2]}}, "from_the_gas": {"about": "Of an ideal gas that is trapped at every collision, and then either leaves or takes this step, on 15 sites a nm².", "collisions_per_site_and_s_at_10_Pa": [14000.0, 13000.0, 12000.0], "log10_chance_per_collision": {"rev-vdW-DF2": [-0.1, -0.3, -0.6], "r²SCAN+rVV10": [0.0, 0.0, -0.1], "optB88-vdW": [-0.3, -0.7, -1.1], "RPBE": [-7.2, -6.6, -6.1], "range": [7.2, 6.6, 6.0], "range_without_RPBE": [0.3, 0.7, 1.0]}}}, "in_rev-vdW-DF2": {"apart": {"CH3OH*": "O to 2 Mo", "CH2OH*": "C to 2 Mo; O to 1 Mo", "H*": "H to 2 Mo"}, "along_the_path": {"before": {"eV_against_the_top_on_the_structures_mesh": -0.59, "parting_C1–H2_Å": 1.11, "bonded": "O to 1 Mo"}, "top": {"eV_against_the_top_on_the_structures_mesh": 0.0, "parting_C1–H2_Å": 1.49, "bonded": "C to 1 Mo; H to 1 Mo; O to 1 Mo"}, "after": {"eV_against_the_top_on_the_structures_mesh": -0.93, "parting_C1–H2_Å": 3.23, "bonded": "C to 1 Mo; H to 3 Mo; O to 1 Mo"}}, "at_the_top": {"bonds_to_the_slab_Å": {"C1–Mo(s)": [2.32], "H2–Mo(s)": [1.85], "O5–Mo(s)": [2.28]}, "own_bonds_Å": {"C1–H3": 1.1, "C1–H4": 1.11, "C1–O5": 1.45, "O5–H6": 0.99}, "bader_charge_e": -0.35, "bader_charges_e": {"C1": 0.19, "H2": -0.1, "H3": 0.05, "H4": 0.04, "O5": -1.08, "H6": 0.55}, "work_function_eV": {"clean": 4.45, "with_it": 4.17}, "d_band_centre_of_the_bonded_atoms_when_clean_eV": -0.15, "largest_move_of_a_slab_atom_Å": 0.1, "wavenumbers_cm-1": "1009i 95 143 202 285 378 539 708 750 885 1046 1143 1288 1364 1520 2880 2997 3309", "structure_Å": "C1 0.00 0.00 1.95; H2 0.14 0.66 0.62; H3 0.33 0.90 2.48; H4 -0.84 -0.46 2.51; O5 1.06 -0.99 1.92; H6 1.88 -0.55 1.59; Mo(s) -1.32 -0.33 0.07; Mo(s) 0.77 -2.28 0.06"}}, "notes": ["No barrier was sought between the gas and its adsorbed state."], "run_times": ["a search for a fragment's poses with the learned potential PET-MAD (72 atoms): 202 s on 16 vCPUs (Intel Xeon).", "a search for a step's saddles with the learned potential PET-MAD (72 atoms): 658 s on 16 vCPUs (AMD EPYC).", "rev-vdW-DF2 search for a saddle and its ends in our DFT code, with the learned potential PET-MAD choosing the steps (72 atoms): 1,134 s on 16 vCPUs (Intel Xeon).", "rev-vdW-DF2 relaxation of a slab in our DFT code (66 atoms): 29 s on 16 vCPUs (AMD EPYC).", "rev-vdW-DF2 single point on a slab in our DFT code, with a search for lower electronic states, 3 runs (66 to 72 atoms): 16 to 772 s each on 16 vCPUs (AMD EPYC, Intel Xeon).", "r²SCAN+rVV10 single point on a slab in our DFT code, with a search for lower electronic states, 2 runs (66 to 72 atoms): 117 to 155 s each on 16 vCPUs (AMD EPYC).", "optB88-vdW single point on a slab in our DFT code, with a search for lower electronic states, 2 runs (66 to 72 atoms): 36 to 200 s each on 16 vCPUs (AMD EPYC, Intel Xeon).", "RPBE single point on a slab in our DFT code, with a search for lower electronic states, 2 runs (66 to 72 atoms): 34 to 244 s each on 16 vCPUs (AMD EPYC, Intel Xeon).", "searches for saddles and their ends with a learned potential, and not DFT (72 atoms): 29 s on one shared H100.", "rev-vdW-DF2 force constants of an adsorbate by finite differences in our DFT code (72 atoms): 1,425 s on 16 vCPUs (Intel Xeon)."]}